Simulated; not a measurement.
{"series": "The resistivity of foreign atoms on the Al site of ZrAl", "what_changes": "the foreign element", "about": "These values are gathered from the members' own records, and the series may have further members that aren't given here. A pair of members is compared in the methods that have both. The methods disagree on it if two put it in opposite orders, each by more than any stated margin, and it's otherwise too close to tell if one is within that margin. Signs are counted likewise. A percentage is null where the mean size is within the margin. Agreement between methods doesn't show that they're right.", "quantities": [{"quantity": "the added resistivity in the dilute limit, in µΩ·cm per at.%, as a mean over directions", "methods_and_checks": ["The cold residual resistivity of a lone relaxed defect, by plane-wave PAW DFT, with no spin–orbit coupling. This method passed its lab check on elemental metals. The main method differed from the measured residual resistivities of 67 solutes and vacancies, in 12 elemental metals, by 30% on average, where our limit for passing is 35%. The 6 vacancies were off by a factor of 1.6 on average (5 too high), and the 12 solutes in cobalt by a factor of 1.6 on average (11 too low). The worst was a magnetic solute, too low by a factor of 4.9 in r²SCAN, but within a quarter in three other functionals. The main method differed from 6 less certain values, among them Ru's only two, by a factor of 2.3 on average. We found no measurement for Rh, Ir or a compound."], "members": [{"member": "C off the middle of the Al site", "note": "In r²SCAN it's only metastable, since the same atoms are 0.17 eV lower as a pair: C in a hole 2.2 Å from a vacancy on the Al site. But that pair is the higher in PBEsol.", "r²SCAN": 46.9, "PBEsol": 47.6, "RPBE": 47.1, "LAK": 45.6}, {"member": "N bound to a vacancy on the Al site", "note": "Even the large cell's outer half moves by 0.03 Å (rms), where under 0.01 is usual, so the defect's resistivity and energy may depend on the cell. In r²SCAN it's only metastable, since the same atoms are 0.13 eV lower as a pair: N in a hole 2.2 Å from a vacancy on the Al site.", "r²SCAN": 64.3, "PBEsol": 66.9, "RPBE": 65.1, "LAK": 61.4}, {"member": "O bound to a vacancy on the Al site", "note": "Even the large cell's outer half moves by 0.03 Å (rms), where under 0.01 is usual, so the defect's resistivity and energy may depend on the cell.", "r²SCAN": 51.2, "PBEsol": 53.5, "RPBE": 52.3, "LAK": 49.1}, {"member": "Cl bound to a vacancy on the Al site", "r²SCAN": 27.7, "PBEsol": 28.4, "RPBE": 27.7, "LAK": 27.1}], "agreement": {"margin": 0.1, "all methods": {"on_each_member's_sign": {"agree": 4, "disagree": 0}, "on_each_pair's_order": {"agree": 6, "disagree": 0}}, "PBEsol against r²SCAN": {"on_each_member's_sign": {"agree": 4, "disagree": 0}, "on_each_pair's_order": {"agree": 6, "disagree": 0}, "mean_difference": 1.58, "mean_absolute_difference_as_percent_of_the_mean_size": 3.3, "mean_absolute_difference_in_changes_between_members_as_percent_of_their_mean_size": 6.4}, "RPBE against r²SCAN": {"on_each_member's_sign": {"agree": 4, "disagree": 0}, "on_each_pair's_order": {"agree": 6, "disagree": 0}, "mean_difference": 0.525, "mean_absolute_difference_as_percent_of_the_mean_size": 1.1, "mean_absolute_difference_in_changes_between_members_as_percent_of_their_mean_size": 3.4}, "LAK against r²SCAN": {"on_each_member's_sign": {"agree": 4, "disagree": 0}, "on_each_pair's_order": {"agree": 6, "disagree": 0}, "mean_difference": -1.72, "mean_absolute_difference_as_percent_of_the_mean_size": 3.6, "mean_absolute_difference_in_changes_between_members_as_percent_of_their_mean_size": 6.7}}}]}